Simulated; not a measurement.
{"formula": "MoMnRhSi", "space_group": "F-43m", "property": "magnetic ground state among collinear orders", "method": {"name": "r²SCAN", "program": "dft", "known_error": "On metals of V to Ni other than oxides and halides in our tests, it told rightly whether a magnet has a net moment or is an antiferromagnet in 82 of 96, made strong magnets' net moments 14% too large on average, and gave moments to 13 of 22 that have no magnetic order. Its competing phases and elements may have used any of our builds. Put on one zero, their energies agreed within 0.13 meV per atom in nine of ten, but about one magnetic run in fifty ended in another state."}, "notes": ["The moments are spins alone, and a site's is that within a sphere whose radius is about 0.4 of its atom's shortest bond.", "The polarisation is averaged over about 0.1 eV.", "Moments that are too large can reverse the polarisation's sign, as they do in iron.", "In our tests r²SCAN made most magnetic metals' net moments too large, a few by over half. A weak moment can be several times too large, and even a large one may not be real."], "caution": "Some of these results are doubtful; see the notes after them.", "structure": {"cell": {"a": 5.982}, "sites": [["Mo", "4a", 0, 0, 0], ["Mn", "4c", 0.25, 0.25, 0.25], ["Rh", "4b", 0.5, 0.5, 0.5], ["Si", "4d", 0.75, 0.75, 0.75]], "relaxed_in": "r²SCAN", "starting_structure": "a calculated one from the Alexandria database"}, "values": {"magnetic_order": "ferrimagnetic", "kind_of_order_is_decided_in_this_method": true, "net_moment_μB_per_formula_unit": 2.08, "magnetisation_T": 0.45, "site_moments_μB": {"Mo": -0.9, "Mn": 3.11, "Rh": 0.1}, "spin_polarisation_at_fermi_level_percent": 76, "list_of_orders": [{"order": "parallel spins on Mn with Mo opposed", "energy_meV_per_magnetic_atom": 0}, {"order": "spins opposed in 1/4 of the Mn–Mn pairs at 4.23 Å and half at 5.98 Å", "energy_meV_per_magnetic_atom": 30}, {"order": "spins opposed in half of the Mn–Mn pairs at 4.23 Å and all at 5.98 Å", "energy_meV_per_magnetic_atom": 110}, {"order": "spins opposed in 2/3 of the Mn–Mn pairs at 4.23 Å and 1/3 at 5.98 Å", "energy_meV_per_magnetic_atom": 126}]}, "ground_state": {"method": "r²SCAN", "program": "dft", "energy_above_hull_meV_per_atom": 102}, "notes_on_the_results": {"notes": ["By their coarse meshes of k-points, the list's energies can be several meV off.", "This is the lowest state found from six collinear starts. The list's distances and energies, per Mn, are from rougher runs with fewer k-points, on the structure relaxed from parallel spins. With the two compared states relaxed and with the full k-points, the best other state whose large spins aren't parallel lies 24 meV per Mn higher. The best other state turns over less often than the simplest orders do, as with two layers up and two down, or unevenly, as with one spin in four. Against parallel spins, the lowest of the simplest lies at +105 meV per Mn with the full k-points. The list leaves out further states, from +150 up."]}}